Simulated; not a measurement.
{"property": "adsorption energy", "adsorbate": "W(NtBu)2(NMe2)2", "adsorbate_name": "bis(tert-butylimido)bis(dimethylamido)tungsten", "adsorbate_formula": "C12H30N4W", "surface": "bare Pd(111)", "series": ["Adsorption of compounds of W on bare Pd(111), changing the ligands", "Adsorption of W(NtBu)2(NMe2)2 on the close-packed faces of bare metals, changing the metal"], "definition": "The energy of the slab with one adsorbate, less those of the relaxed clean slab and the free adsorbate, so that a negative one means binding. It has no zero-point, thermal or spin–orbit term.", "method": "Plane-wave PAW DFT, with a dipole correction and Gaussian smearing of 0.2 eV, extrapolated to none. r²SCAN+rVV10 relaxed the slabs at a cutoff of 570 eV with a shifted 2×2 mesh, and their energies are single points with a shifted 3×3 mesh. rev-vdW-DF2 and vdW-DF2 each relaxed the lowest structure and its references again, with no search of its own (so a looser form may be lower in it) and with the slab scaled to its own lattice, at 510 eV (570 for vdW-DF2). The free adsorbate is in a box, at Γ with 0.01 eV of smearing, relaxed from a conformer that the learned potential OrbMol chose. The DFT code's cutoffs are the middle of a smooth edge, and its single points have its search for lower electronic states. The slab's runs have no spin, though r²SCAN+rVV10 would lower the clean one's free energy at this smearing by 0.71 eV by making it magnetic, which is probably an artefact.", "slab": "The slab was cut from the bulk crystal, with 4 atomic layers. The lowest 2 are held at the bulk's places. Its pattern was then repeated in a wider cell. Its cell has 100 Pd, and one adsorbate on one side, which is 0.61 per nm².", "search": "The learned potential PET-MAD with D3 and another learned potential proposed poses from 240 starts and 48 further moves. DFT took a few steps in 10 trials, and went on to relax 4. The search was for the whole molecule, and didn't look for its reactions, whose products may lie much lower. Starts were put in contact, so a barrier may lie between the gas and a structure here.", "known_errors": "Against 16 measured energies of NH₃ and small organic molecules on Cu, Ag, Au and Pt, r²SCAN+rVV10 failed our check. It missed them by 0.22 eV on average (31% of their mean), always binding too strongly, and changes between like cases by 0.22 eV (42%). The other methods' errors in the energies were 11% in rev-vdW-DF2, 34% in vdW-DF2 and 55% in RPBE (4 cases). None of those adsorbates had W. Against the RPA on its own structures, on Cu, Ru, Mo and TiN, r²SCAN+rVV10 bound molecules more strongly by 0.42 eV on average (44%, in 38 cases), and atoms and radicals by 0.45 eV (12%, in 17). rev-vdW-DF2 did so by 21% and 13%. In 70 random cases, two searches that were at least as thorough as this one differed by over 0.05 eV in five (by up to 1.2 eV, or about 50%), and in a sixth only one of them found a minimum with the molecule whole. So a lower structure is missed in a few per cent or more. In 25 cases, 1.3 to 2 times the area moved the energy by 0.02 eV on average (1%), and 0.19 at most. On ten metallic faces two more held layers moved CO's and O's energies by 0.06 eV on average (2%), and by 0.13 at most.", "doubts": ["Some of these results are doubtful; see the notes after them."], "adsorption_energy_eV": {"r²SCAN+rVV10": -3.4, "rev-vdW-DF2": -2.68, "vdW-DF2": -1.52}, "agreement": "The 3 functionals agree on the sign. They span 1.88 eV, or 55% of r²SCAN+rVV10's value.", "log10_of_the_desorption_rate_per_s": {"about": "Only an estimate, which takes the binding energy for the barrier. Its prefactor of 1e16 per second is assumed, and could be off by two or three powers of ten. Each 0.1 eV of error in the energy is about another, and r²SCAN+rVV10 mostly binds too strongly, so the true rate is probably higher, and may lie outside the range. A reaction may come first.", "150 °C": {"r²SCAN+rVV10": -24, "range_over_the_functionals": [-24, -2]}, "300 °C": {"r²SCAN+rVV10": -14, "range_over_the_functionals": [-14, 3]}}, "in_r²SCAN+rVV10": {"geometry": {"about": "A bond here is a distance within 0.4 Å of the sum of two covalent radii, or 0.3 Å with H.", "binding": "3 of its N are each bonded to 1 Pd of the surface.", "bonds_to_the_surface": {"adsorbate N (which had bonds to 2 C and 1 W) to surface Pd": {"ang": [2.11, 2.12], "bond_index_ICOBI": [0.34, 0.33]}, "adsorbate N (which had bonds to 1 C and 1 W) to surface Pd": {"ang": [2.21], "bond_index_ICOBI": [0.28]}}, "height_of_its_lowest_N_over_the_outermost_Pd_ang": 2.21, "its_most_changed_bonds_free_and_adsorbed_ang": {"W–N": [[1.965, 2.079], [1.965, 2.073], [1.766, 1.815], [1.766, 1.764]], "C–N": [[1.436, 1.471], [1.45, 1.471], [1.451, 1.47], [1.45, 1.467]], "C–H": [[1.091, 1.109], [1.091, 1.103], [1.088, 1.099], [1.088, 1.099]]}, "largest_move_in_the_slab_but_for_H_ang": {"Pd": 0.28}, "shortest_distance_to_its_periodic_images_ang": 5.5}, "parts_of_the_energy_eV": {"straining_the_slab": 0.31, "straining_the_adsorbate": 1.52, "between_its_periodic_images_without_the_slab": -0.01, "joining_the_two_in_those_shapes": -5.22}, "rVV10's_term_within_the_whole_eV": -1.54, "bader_charges_e": {"net_on_the_adsorbate's_atoms": 0.29, "at_its_closest_bonds_before_and_after": {"adsorbate N (which had bonds to 2 C and 1 W)": [-1.22, -1.1], "adsorbate N (which had bonds to 1 C and 1 W)": [-1.24, -1.11], "surface Pd": [-0.03, 0.05]}}, "dipole_of_the_free_adsorbate_debye": 0.48, "work_function_clean_and_covered_eV": [5.32, 3.66], "d_band_centre_of_the_clean_site_from_the_fermi_level_eV": {"Pd": -1.82}, "other_relaxed_structures": [{"binding": "Its W is bonded to 1 Pd of the surface; 3 of its N are each bonded to 1 Pd of the surface.", "closest_bonds": ["adsorbate W (which had bonds to 4 N) to surface Pd, 2.64 Å", "adsorbate N (which had bonds to 2 C and 1 W) to surface Pd, 2.09 Å"], "energy_from_the_same_zero_eV": -3.39}, {"binding": "3 of its N are each bonded to 1 Pd of the surface.", "closest_bonds": ["adsorbate N (which had bonds to 2 C and 1 W) to surface Pd, 2.11 Å", "adsorbate N (which had bonds to 2 C and 1 W) to surface Pd, 2.12 Å"], "energy_from_the_same_zero_eV": -3.37}], "structure": {"about": "In Å, from the slab's nearest atom, with z along the outward normal.", "cell_ang": [[13.755, 0.0, 0.0], [-6.877, 11.912, 0.0], [0.0, 0.0, 31.0]], "adsorbate": ["W 2.94 3.32 2.61", "C -0.92 2.69 3.30", "C 0.33 1.81 3.37", "C 0.00 0.39 2.90", "C 0.82 1.72 4.82", "N 1.38 2.39 2.52", "H -1.24 2.82 2.26", "H -0.73 3.67 3.73", "H -1.74 2.22 3.85", "H 0.90 -0.21 2.76", "H -0.65 -0.11 3.62", "H -0.57 0.43 1.95", "H 1.08 2.70 5.19", "H 1.69 1.07 4.88", "H 0.03 1.30 5.44", "C 3.93 2.55 6.43", "C 3.78 3.86 5.65", "C 2.74 4.76 6.34", "C 5.13 4.59 5.64", "N 3.35 3.58 4.30", "H 2.98 2.03 6.51", "H 4.65 1.89 5.94", "H 4.29 2.76 7.44", "H 2.65 5.71 5.82", "H 1.76 4.28 6.36", "H 3.04 4.95 7.37", "H 5.91 3.97 5.19", "H 5.43 4.83 6.66", "H 5.07 5.52 5.07", "C 5.80 2.42 2.76", "N 4.49 1.98 2.26", "C 4.26 0.60 2.72", "H 6.60 1.83 2.28", "H 5.97 3.47 2.54", "H 5.85 2.26 3.84", "H 3.31 0.22 2.33", "H 4.23 0.58 3.82", "H 5.07 -0.05 2.37", "C 1.25 5.82 2.70", "N 2.56 5.33 2.25", "C 3.59 6.25 2.74", "H 1.21 5.81 3.80", "H 0.44 5.20 2.31", "H 1.09 6.86 2.35", "H 3.48 6.38 3.82", "H 3.48 7.24 2.25", "H 4.59 5.87 2.51"], "nearest_atoms_of_the_slab": ["Pd 0.00 0.00 0.00", "Pd 2.75 4.85 0.20", "Pd 4.18 2.38 0.21", "Pd 1.35 2.40 0.31", "Pd -1.40 2.42 0.02", "Pd 4.16 7.22 -0.01", "Pd 6.94 2.41 -0.01", "Pd -0.03 4.81 0.00", "Pd 2.76 -0.01 0.00", "Pd 1.36 7.23 -0.03", "Pd 5.55 -0.01 -0.03", "Pd 5.54 4.81 0.04", "Pd -2.74 0.03 0.02", "Pd 2.77 9.57 0.03", "Pd 8.28 0.03 0.03", "Pd -2.76 4.80 0.03", "Pd -1.38 7.19 0.02", "Pd 4.14 -2.37 0.02", "Pd -1.35 -2.36 0.02", "Pd 1.39 -2.37 0.03", "Pd 6.90 7.18 0.03", "Pd 8.27 4.80 0.03", "Pd -4.11 2.42 0.02", "Pd 0.01 9.56 0.02"]}}, "as_the_other_functionals_relaxed_it": {"rev-vdW-DF2": {"lattice_longer_by_percent": 0.6, "bond_from_its_N_to_Pd_ang": 2.13}, "vdW-DF2": {"lattice_longer_by_percent": 5.1, "binding": "2 of its N are each bonded to 1 Pd of the surface.", "bond_from_its_N_to_Pd_ang": 2.25}}, "orbital_levels_from_the_vacuum_eV": {"about": "An empty level within 1.2 eV of the vacuum is left out.", "r²SCAN+rVV10": {"free_adsorbate": {"highest_filled": -4.67}}}, "notes_on_the_results": {"doubts": ["In vdW-DF2 an atom of the slab far from the adsorbate moved by 0.2 Å, so that value may depend on the size of the cell, and compare two forms of the slab."]}, "runs_below": "They are those on the slab with its adsorbate, and any that ran out of memory. The references' had like inputs, and are left out with their warnings. The first steps were stopped after six on purpose, which the DFT code can call a failure.", "run_times": ["relaxations with a learned potential, and not DFT (147 atoms): 39 s on one shared H100.", "search for poses with the learned potential PET-MAD-S 1.6.0 and D3 (147 atoms): 3,157 s on 16 vCPUs (Intel Xeon).", "run in the DFT code that needed more memory, 8 runs: 167 to 555 s each on 8 vCPUs (AMD EPYC, Intel Xeon).", "r²SCAN+rVV10 first steps from several poses in the DFT code, 3 runs (147 atoms): 1,520 to 2,465 s each on 16 vCPUs (AMD EPYC, Intel Xeon).", "r²SCAN+rVV10 relaxation, 4 runs (147 atoms): 144 to 1,245 s each on 16 vCPUs (AMD EPYC, Intel Xeon).", "r²SCAN+rVV10 single point, 3 runs (147 atoms): 327 to 776 s each on 32 vCPUs (AMD EPYC, Intel Xeon).", "rev-vdW-DF2 relaxation (147 atoms): 700 s on 16 vCPUs (Intel Xeon).", "rev-vdW-DF2 single point (147 atoms): 249 s on 32 vCPUs (Intel Xeon).", "vdW-DF2 relaxation (147 atoms): 774 s on 16 vCPUs (AMD EPYC).", "vdW-DF2 single point (147 atoms): 144 s on 32 vCPUs (AMD EPYC)."]}